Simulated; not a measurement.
{"series": "Capture at the (0/-1) level of interstitial As, in several hosts", "what_changes": "the host", "about": "These values are gathered from the members' own records, and the series may have further members that aren't given here. A pair of members is compared in the methods that have both. The methods disagree on it if two put it in opposite orders, each by more than any stated margin, and it's otherwise too close to tell if one is within that margin. Signs are counted likewise. A percentage is null where the mean size is within the margin. Agreement between methods doesn't show that they're right.", "quantities": [{"quantity": "the level above the valence band, in eV", "methods_and_checks": ["DFT, in supercells of 120 to 224 sites, with the screened hybrid HSE06, r²SCAN with 1/ε∞ of exact exchange (DD-r²SCAN), the middle-range hybrid HISS and plain r²SCAN. Each has its own band edges and its own curves, along the line between the two charges' minima. A small v is a vacancy. HSE06's levels passed their lab check, missing 55 measured ones, mostly in Si, Ge and GaN, by 0.13 eV on average (10% of the gap), while HISS's and r²SCAN's failed it. HSE06's differences within a host missed by 0.14 eV, nearly their own mean size, its only three in oxides were about 0.4 eV too shallow, and no gate oxide or silicon nitride was checked."], "members": [{"member": "As_i in silicon", "note": "Its own record has further notes.", "HSE06": 0.8, "DD-r²SCAN": 0.76, "HISS": 1.03, "r²SCAN": 0.52}, {"member": "As_i in zinc-blende GaAs", "note": "Its own record has further notes.", "HSE06": 0.92, "DD-r²SCAN": 0.92, "HISS": 1.09, "r²SCAN": 0.71}], "agreement": {"margin": 0.03, "all methods": {"on_each_member's_sign": {"agree": 2, "disagree": 0}, "on_each_pair's_order": {"agree": 1, "disagree": 0}}, "DD-r²SCAN against HSE06": {"on_each_member's_sign": {"agree": 2, "disagree": 0}, "on_each_pair's_order": {"agree": 1, "disagree": 0}, "mean_difference": -0.02, "mean_absolute_difference_as_percent_of_the_mean_size": 2.3, "mean_absolute_difference_in_changes_between_members_as_percent_of_their_mean_size": 33.3}, "HISS against HSE06": {"on_each_member's_sign": {"agree": 2, "disagree": 0}, "on_each_pair's_order": {"agree": 1, "disagree": 0}, "mean_difference": 0.2, "mean_absolute_difference_as_percent_of_the_mean_size": 23.3, "mean_absolute_difference_in_changes_between_members_as_percent_of_their_mean_size": 50.0}, "r²SCAN against HSE06": {"on_each_member's_sign": {"agree": 2, "disagree": 0}, "on_each_pair's_order": {"agree": 1, "disagree": 0}, "mean_difference": -0.245, "mean_absolute_difference_as_percent_of_the_mean_size": 28.5, "mean_absolute_difference_in_changes_between_members_as_percent_of_their_mean_size": 58.3}}}, {"quantity": "the mean of the two charges' relaxation energies, in eV", "methods_and_checks": ["DFT, in supercells of 120 to 224 sites, with the screened hybrid HSE06, r²SCAN with 1/ε∞ of exact exchange (DD-r²SCAN), the middle-range hybrid HISS and plain r²SCAN. Each has its own band edges and its own curves, along the line between the two charges' minima. A small v is a vacancy. These missed their lab check: 20 in HSE06, mostly in GaN, were too large by 0.17 eV on average (53% of their mean), as an offset and not a factor, though changes within a host were good to 28%."], "members": [{"member": "As_i in silicon", "note": "Its own record has further notes.", "HSE06": 0.13, "DD-r²SCAN": 0.12, "HISS": 0.14, "r²SCAN": 0.1}, {"member": "As_i in zinc-blende GaAs", "note": "Its own record has further notes."}]}]}